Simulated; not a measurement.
{"material": "amorphous Al₀.₈La₀.₂O₁.₅ on monolayer WSe₂", "family": "amorphous insulators on monolayer channels", "design": {"channel": "WSe2", "host": "Al", "guest": "La", "share": 0.2, "nitrogen": 0}, "what": "one periodic stack of amorphous Al₀.₈La₀.₂O₁.₅ and monolayer WSe₂, with two interfaces", "formula": "Al43La11W12H8O85Se24", "method": "A stack is periodic, with one perfect trigonal prismatic sheet of 12 formula units between the two faces of a film of the insulator. The film was melted and quenched alone by the learned potential PET-MAD, with every mass set to 25 u, and four hydrogens on each face, which extra anions balance (two H₂O in an oxide). Restraints kept it within 21 Å, the anions apart, and each hydrogen on an anion near its face. That potential, with D3's dispersion, laid the sheet on the film and set the stack's height. Then r²SCAN+rVV10 relaxed its atoms for up to about eight steps at Γ, and r²SCAN at one other k-point lined up the sheet and the film's middle by the potentials at their atoms. The insulator's edges are medians over 6 cells of the glass alone, which PET-MAD quenched and r²SCAN relaxed. They are from PBE0 with 1/ε∞ of exact exchange, in one snapshot of PET-MAD's zero-point and 300 K vibrations. The sheet is cut from the 2H crystal, as r²SCAN+rVV10 relaxes that. Its edges are the free sheet's in HSE06, each moved as spin–orbit coupling moves r²SCAN's. The code is our DFT code, but for the crystal, the spin–orbit shifts and the glass's ε∞, which are VASP's.", "check_against_measurements": {"summary": "This method failed its check, against 20 barriers for holes by photoemission on MoS₂ and WS₂ of one or more layers. A change of insulator was 1.31 eV off (root mean square), where 0.5 was allowed and predicting no change gives 1.28. The values were 1.0 eV off, and the worst, one each of TiO₂ and ZnO, 2.5 eV. Three changes of channel on silica were 0.95 eV off, against 0.57. Six conduction edges by internal photoemission were from 0.4 eV too low to 1.4 eV too high. These figures are from before hydrogen was tethered to the anions in the melt. The channel's gap, which the barrier for electrons subtracts, is unchecked, as are the density, the permittivity and the bonds.", "properties": {}}, "caveats": ["The barriers rest on the dipoles of the film's faces, which the potential and the assumed amount of hydrogen set, and the standard errors leave that out. The potential feels no long-range field, and nothing keeps a film unpolarised. So a stack's barriers are for the film's middle, between faces whose own can differ by 2 eV. An insulator that is grown on a sheet may meet it quite differently, and its screening of the sheet's gap isn't included.", "A stack has a gap if r²SCAN gives it over 0.3 eV at its one k-point. The others are averaged in, and the mean is unsound if they are the majority.", "By our own rule, a cell is partly crystallised if its cations' strongest Bragg peak is over half a perfect crystal's. Glassy ones have 0.15 to 0.4 of it, and some lie between.", "The hybrid's gaps of these glasses can miss those of real films by about 2 eV either way. Silica's is 9.9 eV against a measured 8.9 (Afanas'ev and Stesmans, 2000).", "The quick quench leaves defects in some films, such as molecules of water, or silicon with under four anions."], "this_stack": {"electron_barrier_ev": 2.483, "hole_barrier_ev": 2.479, "r2scan_gap_at_one_k_point_ev": 2.186}, "mean_of_all_stacks": {"electron_barrier_ev": 1.882, "hole_barrier_ev": 3.079, "percent_with_a_gap": 100.0}, "partly_crystallised": false, "strongest_bragg_peak_of_the_cations": 0.311, "closest_pair_across_without_hydrogen": {"atoms": "Se–O", "angstrom": 3.03}, "hydrogens_on_no_anion": 0, "oxygens_with_two_or_more_hydrogens": 0, "quench_ps": 13.8, "structure_from_learned_potential": {"lattice_angstrom": [[11.424, 0.0, 0.0], [-5.712, 9.894, 0.0], [0.0, 0.0, 25.54]], "sites_fractional": [["W", 0.1859, 0.6896, 0.0506], ["Se", 0.8518, 0.3564, 0.9848], ["Se", 0.853, 0.3574, 0.1135], ["W", 0.3541, 0.0232, 0.0503], ["Se", 0.0189, 0.6893, 0.9854], ["Se", 0.0189, 0.6895, 0.1155], ["W", 0.1859, 0.191, 0.0502], ["Se", 0.8521, 0.8561, 0.9855], ["Se", 0.8532, 0.8571, 0.1159], ["W", 0.3526, 0.5231, 0.0503], ["Se", 0.0182, 0.1884, 0.9852], ["Se", 0.0205, 0.192, 0.1152], ["W", 0.5206, 0.8567, 0.0516], ["Se", 0.1869, 0.5242, 0.9848], ["Se", 0.1856, 0.5226, 0.1152], ["W", 0.52, 0.3576, 0.0502], ["Se", 0.1857, 0.022, 0.9858], ["Se", 0.1866, 0.0239, 0.1146], ["W", 0.6859, 0.6893, 0.0509], ["Se", 0.3531, 0.357, 0.9848], ["Se", 0.3525, 0.3565, 0.1159], ["W", 0.8542, 0.024, 0.0511], ["Se", 0.5203, 0.6908, 0.9859], ["Se", 0.5189, 0.6888, 0.1161], ["W", 0.6855, 0.1894, 0.0502], ["Se", 0.355, 0.8559, 0.9864], ["Se", 0.3526, 0.8566, 0.1159], ["W", 0.8514, 0.5243, 0.0499], ["Se", 0.5193, 0.19, 0.985], ["Se", 0.5197, 0.1903, 0.1155], ["W", 0.018, 0.8552, 0.0502], ["Se", 0.6855, 0.5244, 0.9851], ["Se", 0.6859, 0.5227, 0.116], ["W", 0.0205, 0.3566, 0.0495], ["Se", 0.6876, 0.0226, 0.9867], ["Se", 0.6879, 0.0251, 0.1161], ["Al", 0.9879, 0.5181, 0.5286], ["O", 0.7006, 0.4854, 0.6531], ["O", 0.4884, 0.4769, 0.462], ["Al", 0.086, 0.6825, 0.7452], ["Al", 0.0258, 0.7729, 0.2687], ["O", 0.1035, 0.2278, 0.8666], ["O", 0.0116, 0.632, 0.5809], ["O", 0.7492, 0.6788, 0.476], ["O", 0.5083, 0.2394, 0.6194], ["Al", 0.9308, 0.3484, 0.7675], ["O", 0.1778, 0.4054, 0.3536], ["O", 0.7297, 0.7237, 0.6987], ["O", 0.7159, 0.0848, 0.5794], ["Al", 0.2663, 0.5742, 0.3769], ["O", 0.0564, 0.8148, 0.5003], ["Al", 0.6786, 0.0988, 0.3872], ["Al", 0.3476, 0.6917, 0.5131], ["O", 0.7942, 0.734, 0.8326], ["O", 0.0444, 0.911, 0.23], ["Al", 0.4105, 0.9923, 0.4716], ["Al", 0.8349, 0.1298, 0.251], ["O", 0.2894, 0.0196, 0.4404], ["O", 0.7003, 0.5006, 0.7691], ["O", 0.6074, 0.1273, 0.3306], ["Al", 0.2957, 0.4437, 0.5915], ["O", 0.9218, 0.7367, 0.3968], ["O", 0.7358, 0.9823, 0.3956], ["O", 0.8838, 0.3014, 0.8362], ["O", 0.1927, 0.891, 0.5924], ["O", 0.483, 0.433, 0.7249], ["O", 0.1383, 0.2869, 0.582], ["Al", 0.0912, 0.196, 0.5222], ["Al", 0.5738, 0.4219, 0.602], ["O", 0.9882, 0.7301, 0.7018], ["O", 0.4147, 0.3104, 0.3637], ["O", 0.8674, 0.2999, 0.2346], ["Al", 0.8974, 0.9015, 0.8194], ["O", 0.1996, 0.8508, 0.7754], ["La", 0.3923, 0.0926, 0.356], ["O", 0.6159, 0.3348, 0.4342], ["Al", 0.0349, 0.0511, 0.2656], ["La", 0.327, 0.3815, 0.3006], ["O", 0.2267, 0.1338, 0.7683], ["O", 0.9361, 0.0755, 0.2216], ["O", 0.127, 0.2108, 0.6845], ["O", 0.9146, 0.2545, 0.6563], ["Al", 0.6029, 0.2705, 0.4997], ["La", 0.9772, 0.1522, 0.3938], ["O", 0.6203, 0.839, 0.7687], ["Al", 0.634, 0.1749, 0.7317], ["O", 0.8788, 0.866, 0.5652], ["La", 0.3409, 0.2294, 0.6751], ["O", 0.1317, 0.0643, 0.5318], ["O", 0.2015, 0.182, 0.2774], ["Al", 0.81, 0.5953, 0.8206], ["O", 0.3786, 0.0486, 0.8308], ["Al", 0.3236, 0.4548, 0.4733], ["O", 0.6421, 0.5727, 0.3701], ["O", 0.9984, 0.2287, 0.7688], ["O", 0.3305, 0.8447, 0.5056], ["La", 0.4621, 0.0276, 0.6044], ["Al", 0.313, 0.0302, 0.7615], ["O", 0.9846, 0.6603, 0.8079], ["O", 0.6276, 0.4072, 0.5367], ["Al", 0.8058, 0.6085, 0.3524], ["O", 0.8354, 0.0155, 0.8366], ["O", 0.3336, 0.5944, 0.4392], ["O", 0.1979, 0.7234, 0.6825], ["O", 0.8265, 0.4719, 0.3688], ["O", 0.5751, 0.962, 0.871], ["Al", 0.9555, 0.1952, 0.8374], ["O", 0.8329, 0.2612, 0.3975], ["O", 0.5234, 0.0304, 0.4213], ["O", 0.6464, 0.097, 0.7886], ["O", 0.755, 0.9467, 0.664], ["O", 0.8671, 0.6682, 0.2911], ["Al", 0.1425, 0.9832, 0.4738], ["O", 0.1905, 0.2933, 0.4692], ["Al", 0.6636, 0.9627, 0.8131], ["O", 0.1446, 0.8748, 0.3267], ["O", 0.4781, 0.7338, 0.6676], ["O", 0.7884, 0.3228, 0.7317], ["O", 0.299, 0.9995, 0.6907], ["O", 0.919, 0.37, 0.565], ["Al", 0.6561, 0.5474, 0.7077], ["Al", 0.1803, 0.7536, 0.5513], ["Al", 0.1027, 0.8192, 0.8341], ["O", 0.4412, 0.096, 0.2566], ["Al", 0.622, 0.5494, 0.512], ["La", 0.6285, 0.2149, 0.8594], ["O", 0.778, 0.4647, 0.8677], ["O", 0.9669, 0.975, 0.3262], ["Al", 0.5356, 0.0152, 0.277], ["Al", 0.0248, 0.8957, 0.3675], ["La", 0.9611, 0.417, 0.3165], ["O", 0.8949, 0.5294, 0.473], ["Al", 0.5434, 0.4233, 0.405], ["O", 0.9286, 0.1536, 0.5031], ["O", 0.6184, 0.0868, 0.6752], ["O", 0.6636, 0.0148, 0.2439], ["O", 0.5328, 0.7771, 0.4994], ["O", 0.1567, 0.607, 0.5105], ["Al", 0.7646, 0.0991, 0.6468], ["O", 0.406, 0.3949, 0.613], ["La", 0.6091, 0.7595, 0.4198], ["Al", 0.9091, 0.6944, 0.4652], ["O", 0.0404, 0.9295, 0.6485], ["Al", 0.0727, 0.1323, 0.7447], ["O", 0.3966, 0.8703, 0.3072], ["Al", 0.307, 0.6723, 0.6514], ["O", 0.3404, 0.5324, 0.5343], ["Al", 0.9114, 0.8383, 0.6961], ["Al", 0.0815, 0.3045, 0.6452], ["O", 0.0389, 0.5091, 0.7407], ["Al", 0.7974, 0.3798, 0.4296], ["O", 0.7475, 0.2607, 0.4888], ["O", 0.9501, 0.9531, 0.7506], ["Al", 0.0455, 0.9187, 0.5765], ["Al", 0.2224, 0.7683, 0.312], ["O", 0.1659, 0.6379, 0.3572], ["O", 0.2005, 0.8194, 0.8863], ["O", 0.0574, 0.942, 0.8475], ["O", 0.495, 0.2008, 0.748], ["Al", 0.8293, 0.2095, 0.5342], ["O", 0.6103, 0.5951, 0.5751], ["O", 0.2144, 0.4864, 0.643], ["O", 0.4765, 0.1167, 0.5201], ["O", 0.3197, 0.7372, 0.5874], ["La", 0.9054, 0.4746, 0.6518], ["O", 0.9209, 0.1971, 0.3117], ["La", 0.2528, 0.167, 0.8671], ["La", 0.6779, 0.8236, 0.5754], ["Al", 0.1522, 0.8539, 0.6631], ["O", 0.4237, 0.6516, 0.3399], ["Al", 0.6294, 0.8129, 0.7036], ["O", 0.0547, 0.0003, 0.422], ["O", 0.1187, 0.6939, 0.2574], ["O", 0.4881, 0.3179, 0.8419], ["Al", 0.5281, 0.3625, 0.7771], ["H", 0.9847, 0.8907, 0.2002], ["H", 0.3695, 0.0552, 0.2314], ["H", 0.8358, 0.3202, 0.2029], ["H", 0.4337, 0.7314, 0.3212], ["H", 0.5734, 0.9117, 0.9014], ["H", 0.3501, 0.9612, 0.8472], ["H", 0.2183, 0.7463, 0.8902], ["H", 0.8621, 0.464, 0.8714]]}, "structure_after_r2scan": {"lattice_angstrom": [[11.424, 0.0, 0.0], [-5.712, 9.894, 0.0], [0.0, 0.0, 25.54]], "sites_fractional": [["W", 0.1927, 0.7268, 0.0531], ["Se", 0.8604, 0.3933, 0.9875], ["Se", 0.8601, 0.3953, 0.1172], ["W", 0.3605, 0.0593, 0.0533], ["Se", 0.0254, 0.7259, 0.9873], ["Se", 0.0249, 0.7251, 0.1183], ["W", 0.1917, 0.227, 0.053], ["Se", 0.8594, 0.8937, 0.9876], ["Se", 0.8584, 0.8919, 0.1185], ["W", 0.3595, 0.5605, 0.0527], ["Se", 0.0251, 0.2264, 0.9878], ["Se", 0.0273, 0.228, 0.1194], ["W", 0.5273, 0.894, 0.0539], ["Se", 0.1928, 0.5606, 0.9874], ["Se", 0.1933, 0.5601, 0.1185], ["W", 0.5267, 0.3936, 0.0523], ["Se", 0.1923, 0.0585, 0.9885], ["Se", 0.1925, 0.0598, 0.1181], ["W", 0.6924, 0.7259, 0.0527], ["Se", 0.359, 0.3931, 0.9872], ["Se", 0.3599, 0.3936, 0.118], ["W", 0.8616, 0.0611, 0.054], ["Se", 0.5265, 0.7278, 0.9876], ["Se", 0.5263, 0.726, 0.1187], ["W", 0.6934, 0.2266, 0.053], ["Se", 0.3613, 0.8932, 0.9884], ["Se", 0.3596, 0.8931, 0.1192], ["W", 0.8583, 0.5605, 0.0522], ["Se", 0.5261, 0.2255, 0.9872], ["Se", 0.5269, 0.2273, 0.1182], ["W", 0.0246, 0.8912, 0.053], ["Se", 0.6923, 0.5606, 0.9865], ["Se", 0.6921, 0.5594, 0.1182], ["W", 0.0272, 0.3931, 0.053], ["Se", 0.6955, 0.0607, 0.9886], ["Se", 0.6947, 0.0615, 0.1191], ["Al", 0.9921, 0.507, 0.5266], ["O", 0.7, 0.4789, 0.653], ["O", 0.4911, 0.4659, 0.4641], ["Al", 0.0824, 0.674, 0.7453], ["Al", 0.0188, 0.7601, 0.2679], ["O", 0.0959, 0.2197, 0.8692], ["O", 0.0079, 0.62, 0.5781], ["O", 0.7538, 0.6694, 0.476], ["O", 0.5044, 0.2309, 0.6195], ["Al", 0.9265, 0.3398, 0.7668], ["O", 0.1726, 0.3874, 0.348], ["O", 0.7282, 0.7167, 0.6995], ["O", 0.7165, 0.0748, 0.5786], ["Al", 0.2663, 0.5569, 0.37], ["O", 0.0633, 0.8013, 0.4969], ["Al", 0.677, 0.0866, 0.3861], ["Al", 0.3481, 0.692, 0.5205], ["O", 0.7918, 0.7265, 0.8341], ["O", 0.0391, 0.8991, 0.2293], ["Al", 0.412, 0.9884, 0.4713], ["Al", 0.8312, 0.1156, 0.2493], ["O", 0.29, 0.0137, 0.4399], ["O", 0.6997, 0.4938, 0.7694], ["O", 0.6068, 0.1141, 0.3291], ["Al", 0.2935, 0.4354, 0.5901], ["O", 0.9199, 0.7243, 0.3953], ["O", 0.733, 0.9693, 0.3949], ["O", 0.8771, 0.2918, 0.8357], ["O", 0.1833, 0.8813, 0.5932], ["O", 0.4825, 0.4254, 0.7245], ["O", 0.1373, 0.2767, 0.5813], ["Al", 0.0927, 0.1886, 0.5208], ["Al", 0.5721, 0.4135, 0.6021], ["O", 0.9858, 0.7244, 0.7016], ["O", 0.4139, 0.2975, 0.3645], ["O", 0.8615, 0.2839, 0.2307], ["Al", 0.8955, 0.8939, 0.8209], ["O", 0.1964, 0.8434, 0.7753], ["La", 0.3911, 0.0804, 0.3545], ["O", 0.619, 0.3281, 0.4346], ["Al", 0.0383, 0.0447, 0.2644], ["La", 0.3352, 0.3722, 0.2984], ["O", 0.2226, 0.1262, 0.7678], ["O", 0.937, 0.0662, 0.2202], ["O", 0.1252, 0.207, 0.6846], ["O", 0.9113, 0.246, 0.6562], ["Al", 0.608, 0.2652, 0.5], ["La", 0.9772, 0.1414, 0.3929], ["O", 0.6151, 0.8291, 0.7696], ["Al", 0.6294, 0.1646, 0.7306], ["O", 0.8806, 0.8573, 0.5673], ["La", 0.338, 0.2219, 0.675], ["O", 0.1309, 0.0549, 0.5317], ["O", 0.2071, 0.1708, 0.2737], ["Al", 0.8075, 0.5878, 0.8216], ["O", 0.3737, 0.0407, 0.8313], ["Al", 0.3267, 0.4491, 0.472], ["O", 0.6391, 0.5607, 0.3708], ["O", 0.9955, 0.2207, 0.7696], ["O", 0.3327, 0.8462, 0.509], ["La", 0.4579, 0.0175, 0.603], ["Al", 0.3106, 0.0223, 0.7617], ["O", 0.9819, 0.6528, 0.8081], ["O", 0.6355, 0.4011, 0.5383], ["Al", 0.8018, 0.5963, 0.3515], ["O", 0.832, 0.0071, 0.8372], ["O", 0.3443, 0.5769, 0.4297], ["O", 0.1944, 0.7152, 0.6829], ["O", 0.8241, 0.4594, 0.3665], ["O", 0.5767, 0.9576, 0.8727], ["Al", 0.9503, 0.1869, 0.8377], ["O", 0.8318, 0.2496, 0.3959], ["O", 0.5223, 0.0214, 0.4204], ["O", 0.6403, 0.0852, 0.7877], ["O", 0.7522, 0.9378, 0.6645], ["O", 0.8586, 0.6582, 0.2899], ["Al", 0.1418, 0.9723, 0.4737], ["O", 0.1934, 0.2861, 0.4684], ["Al", 0.6601, 0.9536, 0.8137], ["O", 0.1392, 0.8602, 0.3256], ["O", 0.4753, 0.7247, 0.6681], ["O", 0.7835, 0.3122, 0.7312], ["O", 0.2994, 0.9922, 0.6909], ["O", 0.9262, 0.3593, 0.5632], ["Al", 0.6559, 0.5404, 0.7078], ["Al", 0.1687, 0.751, 0.5466], ["Al", 0.1016, 0.8109, 0.8347], ["O", 0.4505, 0.0994, 0.2543], ["Al", 0.6276, 0.541, 0.5122], ["La", 0.6249, 0.2065, 0.8573], ["O", 0.7749, 0.457, 0.8686], ["O", 0.9736, 0.9718, 0.3258], ["Al", 0.5336, 0.007, 0.2742], ["Al", 0.0229, 0.8846, 0.367], ["La", 0.9569, 0.4019, 0.3144], ["O", 0.8987, 0.518, 0.4708], ["Al", 0.5412, 0.4119, 0.406], ["O", 0.9296, 0.1427, 0.5012], ["O", 0.6148, 0.0766, 0.6741], ["O", 0.6596, 0.0018, 0.2409], ["O", 0.5271, 0.7677, 0.5007], ["O", 0.1614, 0.6059, 0.5084], ["Al", 0.7622, 0.0902, 0.6463], ["O", 0.4041, 0.3878, 0.6125], ["La", 0.6031, 0.7466, 0.4199], ["Al", 0.9117, 0.6824, 0.4635], ["O", 0.0436, 0.9324, 0.6524], ["Al", 0.0684, 0.1245, 0.7439], ["O", 0.3906, 0.8643, 0.3031], ["Al", 0.3039, 0.664, 0.6522], ["O", 0.3357, 0.5254, 0.5329], ["Al", 0.9093, 0.833, 0.6974], ["Al", 0.0784, 0.2973, 0.6438], ["O", 0.0342, 0.5005, 0.7402], ["Al", 0.7977, 0.369, 0.428], ["O", 0.7492, 0.2503, 0.4878], ["O", 0.9467, 0.946, 0.7521], ["Al", 0.047, 0.9234, 0.5814], ["Al", 0.218, 0.7551, 0.3091], ["O", 0.1653, 0.6227, 0.3534], ["O", 0.2014, 0.8086, 0.886], ["O", 0.0561, 0.9337, 0.8486], ["O", 0.4922, 0.1923, 0.7488], ["Al", 0.8306, 0.1984, 0.5329], ["O", 0.6089, 0.5864, 0.5745], ["O", 0.211, 0.4786, 0.6414], ["O", 0.4784, 0.113, 0.5197], ["O", 0.3188, 0.732, 0.5888], ["La", 0.9044, 0.4679, 0.6499], ["O", 0.9159, 0.1832, 0.3098], ["La", 0.2501, 0.165, 0.8647], ["La", 0.6771, 0.8131, 0.5766], ["Al", 0.1505, 0.8469, 0.6643], ["O", 0.4175, 0.6309, 0.3295], ["Al", 0.6261, 0.8043, 0.7044], ["O", 0.05, 0.9858, 0.4226], ["O", 0.1104, 0.6804, 0.2554], ["O", 0.4854, 0.3116, 0.8413], ["Al", 0.5276, 0.3559, 0.7767], ["H", 0.974, 0.8809, 0.2017], ["H", 0.3746, 0.0642, 0.2308], ["H", 0.7992, 0.2924, 0.2081], ["H", 0.4324, 0.7112, 0.3106], ["H", 0.5744, 0.9057, 0.9026], ["H", 0.3438, 0.9537, 0.8483], ["H", 0.2261, 0.7399, 0.8865], ["H", 0.8586, 0.4551, 0.8712]]}, "definitions": "The barrier for holes is the channel's valence edge less the insulator's, and that for electrons is the insulator's conduction edge less the channel's. By our own rule, the glass's valence edge passes over one filled level for every 20 anions, which in oxides usually puts it 0.2 to 0.7 eV under the highest, and with nitrogen can put it further. Its conduction edge passes over up to as many empty levels that are spread over fewer than ten atoms.", "run_times": ["r²SCAN and HSE06 on the channel in our DFT code, 2 runs (3 to 12 atoms): 24 to 45 s each on 16 vCPUs (AMD EPYC, Intel Xeon).", "melt, quench and vibrations of the glass with PET-MAD, 6 runs (115 atoms): 1,783 to 2,730 s each on 4 vCPUs (AMD EPYC).", "r²SCAN relaxation of the glass in our DFT code, 6 runs (115 atoms): 101 to 402 s each on 16 vCPUs (AMD EPYC, Intel Xeon).", "levels of the glass in our DFT code, once with HSE06 and twice with dielectric-dependent PBE0, 6 runs (115 atoms): 206 to 384 s each on 16 vCPUs (AMD EPYC, Intel Xeon).", "melt and quench of the film with PET-MAD, 16 runs (147 atoms): 1,744 to 4,597 s each on 4 vCPUs (AMD EPYC).", "relaxation of the sheet on the film with PET-MAD and D3, 16 runs (183 atoms): 332 to 1,284 s each on 4 vCPUs (AMD EPYC, Intel Xeon).", "r²SCAN+rVV10 relaxation of the stack in our DFT code, 16 runs (183 atoms): 75 to 188 s each on 16 vCPUs (AMD EPYC, Intel Xeon)."]}